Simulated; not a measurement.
{"reaction": "PMe2(OSiMe3) → PMe2 + OSiMe3", "what": "Loss of OSiMe3 from dimethyl(trimethylsiloxy)phosphine as a radical, in the gas", "ligands": {"Me": "methyl", "OSiMe3": "trimethylsiloxo"}, "about": "Each species is calculated as one uncharged molecule in vacuum, in its lowest form found, whatever its form in a real solid, liquid or vapour. Molecules are chosen to fill series, and some have never been made.", "series": ["Loss of OSiMe3 from MMe2(OSiMe3) as a radical, in the gas", "Loss of X from PMe2X as a radical, in the gas", "Loss of OSiMe3 from P(OSiMe3)Z2 as a radical, in the gas"], "method": {"program": "The DFT code, in Gaussian basis sets, with all electrons and scalar relativity (X2C).", "structures": "Shapes, conformers and spins were searched with the learned potential OrbMol-v2. The lowest few of each spin were then relaxed in PBE0-D3(BJ), which also gave the harmonic vibrations. That used x2c-TZVPPall on C and H, and the energies' basis on other atoms.", "energies": "Single points on those structures, each with a search for lower electronic states, in x2c-TZVPPall (quadruple zeta from K on) with added diffuse functions, and with no counterpoise correction. Open shells are unrestricted, and so is a singlet where that lowers it. Each species has the spin that is lowest in ωB97M-V, which is the main method. ωB97M(2) is a double hybrid.", "CCSD(T)": "On restricted Hartree–Fock orbitals, in x2c-TZVPPall, plus MP2's change on going to x2c-QZVPPall with added diffuse functions. Hf to Hg instead have cc-pwCVTZ-PP and cc-pwCVQZ-PP, with core potentials. The valence is correlated, with any shells just under it, and the rest is frozen. It isn't extrapolated to a complete basis.", "thermal_terms": "An ideal gas at 1 bar, of rigid rotors with PBE0-D3(BJ)'s unscaled harmonic vibrations. The entropy of modes under about 100 cm⁻¹ is damped by Grimme's formula. Only one conformer counts, so entropies and free energies of floppy molecules are rough. All the methods share these terms, and the spin–orbit shift.", "charges_and_bond_orders": "Intrinsic charges and spin populations come from the DFT code's own form of intrinsic atomic orbitals, and bond orders are Wiberg–Mayer indices in similar orbitals.", "spin_orbit_coupling": "Only degenerate radicals' first-order lowering is counted, from their PBE0 orbitals, or for a free atom from the DFT code's built-in PBE atom."}, "check_against_measurements": "This reaction counts as unchecked, as the check had too few cases like it. On 36 measured main-group bond enthalpies (nearly all to H, halogens or alkyls, and none of them to Ga or In), ωB97M-V is off by a mean of 10 kJ/mol (3.1%), and passes the marks that were set beforehand.", "check_of_the_search": "Of 139 random reactions that were searched again, with 2.5 times the effort and other random starts, 0 of 263 species and 2 of 32 saddles came out over 4 kJ/mol lower. The largest fall in a barrier was 41 kJ/mol (13%). The reaction enthalpies moved by a mean of 0.1 kJ/mol (0.04%). That leaves out 1 whose repeat hadn't ended.", "products_less_reactants": {"enthalpy_at_298_K_kJ_per_mol": {"ωB97M-V": 421.2, "PBE0-D3(BJ)": 398.8, "r²SCAN-D4": 388.5, "ωB97M(2)": 424.6, "CCSD(T)": 421.3}, "agreement": "The 5 values agree on its sign. They span 36 kJ/mol, or 9% of ωB97M-V's.", "its_parts_kJ_per_mol": {"ωB97M-V electronic energy": 432.3, "spin–orbit shift": -0.7, "PBE0-D3(BJ) zero-point energy": -12.7, "heating to 298 K": 2.3}, "PBE0-D3(BJ)_entropy_at_298_K_J_per_mol_K": 186, "ωB97M-V_Gibbs_energy_at_1_bar_kJ_per_mol": {"298 K": 366, "500 K": 326, "700 K": 287}, "D3(BJ)_dispersion's_part_of_PBE0's_value_kJ_per_mol": 14.5}, "the_broken_bond_in_PBE0-D3(BJ)": {"ligand": "OSiMe3", "distances_Å": {"P–O": 1.647}, "bond_order": 0.82, "relaxed_force_constant_N_per_m": 405, "ligand's_intrinsic_charge_e": -0.42, "ligand's_Bader_charge_e": -0.77, "electronic_energy_to_part_the_unrelaxed_fragments_kJ_per_mol": 412, "their_relaxation_afterwards_kJ_per_mol": {"the rest": -1, "the ligand": -2}}, "ceilings_on_the_rate": {"method": "A rough ceiling, as no path was searched: the equilibrium constant, times the rate at which the two products would rejoin if every collision of hard spheres 5 Å across did so, and at most kT/h. A barrier to rejoining, a change of spin or the need to line up makes the real rate lower, perhaps by powers of ten. It's the forward rate alone, in the high-pressure limit, so a small molecule at a reactor's pressure can be far slower, and a surface far faster. The rates aren't checked against measurements, and an error of 10 kJ/mol changes one 8-fold at 300 °C. The methods share their entropies, whose error can be tenfold too, and isn't in the spread.", "200 °C": {"log10_of_the_rate_per_s": {"ωB97M-V": -26.8, "PBE0-D3(BJ)": -24.3, "r²SCAN-D4": -23.2, "ωB97M(2)": -27.2, "CCSD(T)": -26.8}, "spread_across_methods_in_powers_of_ten": 4.0, "in_ωB97M-V": {"set_by": "the products' parting", "ΔH_kJ_per_mol": 420, "log10_of_the_prefactor_of_exp(−ΔH/RT)_per_s": 19.6}}, "300 °C": {"log10_of_the_rate_per_s": {"ωB97M-V": -18.7, "PBE0-D3(BJ)": -16.6, "r²SCAN-D4": -15.7, "ωB97M(2)": -19.0, "CCSD(T)": -18.7}, "spread_across_methods_in_powers_of_ten": 3.3, "in_ωB97M-V": {"set_by": "the products' parting", "ΔH_kJ_per_mol": 419, "log10_of_the_prefactor_of_exp(−ΔH/RT)_per_s": 19.5}}, "400 °C": {"log10_of_the_rate_per_s": {"ωB97M-V": -13.0, "PBE0-D3(BJ)": -11.2, "r²SCAN-D4": -10.4, "ωB97M(2)": -13.2, "CCSD(T)": -13.0}, "spread_across_methods_in_powers_of_ten": 2.8, "in_ωB97M-V": {"set_by": "the products' parting", "ΔH_kJ_per_mol": 418, "log10_of_the_prefactor_of_exp(−ΔH/RT)_per_s": 19.4}}}, "species": [{"species": "PMe2(OSiMe3)", "name": "dimethyl(trimethylsiloxy)phosphine", "formula": "C5H15OPSi", "spin": "singlet", "starts_relaxed": {"by the learned potential": 32, "by DFT, until clearly higher": 3}, "in_PBE0-D3(BJ)": {"bonds_to_the_centre": [{"ligand": "Me", "count": 2, "distances_Å": {"P–C": 1.829}, "bond_order": 0.96, "relaxed_force_constant_N_per_m": 292, "ligand's_intrinsic_charge_e": -0.2}, {"ligand": "OSiMe3", "count": 1, "distances_Å": {"P–O": 1.647}, "bond_order": 0.82, "relaxed_force_constant_N_per_m": 405, "ligand's_intrinsic_charge_e": -0.42}], "angles_degrees": {"C–P–C": [99], "C–P–O": [99]}, "centre's_charge_e": {"intrinsic": 0.82, "Bader": 1.83}, "dipole_moment_D": 0.4, "highest_filled_level_eV": -6.24, "orbital_gap_eV": 6.02, "zero_point_energy_kJ_per_mol": 501.1, "entropy_at_298_K_J_per_mol_K": 475, "strongest_harmonic_infrared_bands_[cm⁻¹,km/mol]": [[862, 292], [902, 99], [975, 534], [1274, 138], [3132, 73]], "atoms_Å": "P 0.000 0.000 0.000; C -1.032 -0.871 1.234; H -1.675 -1.589 0.721; H -1.650 -0.168 1.799; H -0.391 -1.421 1.923; C -1.315 0.962 -0.831; H -1.911 1.524 -0.108; H -0.866 1.656 -1.542; H -1.963 0.280 -1.386; C 2.861 2.145 -0.579; Si 2.234 1.594 1.089; C 3.205 0.118 1.690; C 2.289 2.985 2.324; O 0.626 1.180 0.963; H 2.296 3.005 -0.946; H 3.914 2.432 -0.528; H 2.768 1.340 -1.312; H 3.115 -0.714 0.988; H 2.843 -0.220 2.664; H 4.266 0.359 1.791; H 3.315 3.330 2.478; H 1.695 3.834 1.981; H 1.892 2.664 3.290"}}, {"species": "PMe2", "name": "dimethylphosphorus", "formula": "C2H6P", "spin": "doublet", "⟨S²⟩_in_ωB97M-V": 0.753, "starts_relaxed": {"by the learned potential": 16, "by DFT, until clearly higher": 1}, "in_PBE0-D3(BJ)": {"bonds_to_the_centre": [{"ligand": "Me", "count": 2, "distances_Å": {"P–C": 1.839}, "bond_order": 1.02, "relaxed_force_constant_N_per_m": 285, "ligand's_intrinsic_charge_e": -0.17}], "angles_degrees": {"C–P–C": [98]}, "centre's_charge_e": {"intrinsic": 0.34, "Bader": 1.01}, "centre's_intrinsic_spin_population": 0.97, "dipole_moment_D": 1.52, "highest_filled_level_eV": -5.94, "orbital_gap_eV": 3.81, "zero_point_energy_kJ_per_mol": 193.1, "entropy_at_298_K_J_per_mol_K": 293, "strongest_harmonic_infrared_bands_[cm⁻¹,km/mol]": [[718, 21], [967, 27], [1459, 22], [3030, 22], [3103, 15]], "atoms_Å": "P 0.000 0.000 0.000; C 0.549 -0.385 -1.713; H -0.306 -0.633 -2.349; H 1.062 0.476 -2.142; H 1.233 -1.237 -1.720; C -0.792 -1.613 0.393; H -1.197 -1.593 1.405; H -0.068 -2.429 0.323; H -1.608 -1.826 -0.304"}}, {"species": "OSiMe3", "name": "trimethylsiloxyl radical", "formula": "C3H9OSi", "smiles": "C[Si](C)(C)[O]", "spin": "doublet", "⟨S²⟩_in_ωB97M-V": 0.754}], "run_times": ["search over shapes, conformers and spins, with the learned potential OrbMol-v2, 3 runs (9 to 23 atoms): 14 to 67 s each on 4 vCPUs (AMD EPYC).", "PBE0-D3(BJ) relaxations and vibrations, in the DFT code (23 atoms): 213 s on 8 vCPUs (AMD EPYC).", "single points in four functionals, with PBE0's charges and bond orders, in the DFT code (23 atoms): 159 s on 8 vCPUs (AMD EPYC).", "PBE0-D3(BJ) relaxations and vibrations, in the DFT code, 2 runs (9 to 14 atoms): 53 to 65 s each on 4 vCPUs (AMD EPYC).", "single points in four functionals, with PBE0's charges and bond orders, in the DFT code, 2 runs (9 to 14 atoms): 57 to 90 s each on 4 vCPUs (AMD EPYC).", "CCSD(T) in a triple-zeta basis, and MP2 in a quadruple-zeta one, in the DFT code (23 atoms): 303 s on 32 vCPUs (AMD EPYC).", "CCSD(T) in a triple-zeta basis, and MP2 in a quadruple-zeta one, in the DFT code (9 atoms): 36 s on 8 vCPUs (AMD EPYC).", "CCSD(T) in a triple-zeta basis, and MP2 in a quadruple-zeta one, in the DFT code (14 atoms): 172 s on 16 vCPUs (AMD EPYC).", "PBE0-D3(BJ) single points of the two unrelaxed fragments, in the DFT code (14 atoms): 13 s on 8 vCPUs (AMD EPYC)."]}